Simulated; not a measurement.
{"formula": "HfZrBi", "space_group": "Pnma", "property": "electric field gradients and quadrupole couplings", "method": {"name": "r²SCAN", "program": "dft", "known_error": "In our tests on 74 crystals, 83 quadrupole couplings of various elements lay typically 10% from the measured ones, and within 25% four times in five, though small ones can be far off."}, "notes": ["The gradients are for atoms at rest. Vzz is the tensor's principal value of largest size. A coupling is the size of eQVzz/h, for the isotope's tabulated quadrupole moment Q (Stone, IAEA, INDC(NDS)-0833, 2021, and for Bi arXiv:2503.19488). The gradients are calculated with harder PAW data than usual, which can change the gradients at elements other than Bi by about a tenth.", "Spin–orbit coupling is left out, which can move the gradients at and beside Hf and Bi. In our tests it moved some heavy elements' by next to nothing, and Bi's in Bi₂Se₃ by over half."], "caution": "Some of these results are doubtful; see the notes after them.", "structure": {"cell": {"a": 7.501, "b": 3.961, "c": 9.494}, "sites": [["Hf", "4c", 0.122, 0.25, 0.0744], ["Zr", "4c", 0.0814, 0.25, 0.7032], ["Bi", "4c", 0.2088, 0.25, 0.3857]], "relaxed_in": "r²SCAN", "starting_structure": "a calculated one from the Alexandria database"}, "values": {"sites": {"Hf": {"Vzz_1e21_V_per_m2": 12.8, "asymmetry": 0.22, "isotope": "177Hf", "quadrupole_coupling_size_MHz": 1046, "highest_NQR_line_MHz": 223}, "Zr": {"Vzz_1e21_V_per_m2": 6.69, "asymmetry": 0.98, "isotope": "91Zr", "quadrupole_coupling_size_MHz": 28.5, "highest_NQR_line_MHz": 7.55}, "Bi": {"Vzz_1e21_V_per_m2": 12.6, "asymmetry": 0.74, "Vzz_axis": "at 74° to its shortest bond (to Hf)", "isotope": "209Bi", "quadrupole_coupling_size_MHz": 129, "highest_NQR_line_MHz": 20.5}}}, "ground_state": {"method": "r²SCAN", "program": "dft", "energy_above_hull_meV_per_atom": 30, "magnetic_order": "none"}, "notes_on_the_results": {"notes": ["By Löwdin's projections, Bi's p orbital along the axis of Vzz holds 1.21 electrons, and the two across it 1.23 each on average. These counts move charge from anions to cations, so they compare only between sites with like neighbours, and to about 0.03 electron. In our tests an imbalance of under 0.2 electron followed the gradient poorly.", "At Hf and Zr, a coarser mesh of k-points may change the gradient by up to a quarter, or by 0.04 × 10²¹ V/m² where it is small.", "Where the asymmetry is near 1, Vzz's sign and axis say little."]}, "run_times": {"this_property": ["r²SCAN single point with electric field gradients, 2 runs (12 atoms, 800 eV cutoff): 50 s (320 k-points) and 73 s (660 k-points) on 16 vCPUs (Intel Xeon).", "r²SCAN single point (12 atoms, 320 k-points): 21 s on 16 vCPUs (Intel Xeon).", "Together these used 38 vCPU-minutes."]}}